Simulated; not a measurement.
{"formula": "HfO2", "space_group": "Pca2_1", "property": "Pockels effect", "method": {"name": "r²SCAN perturbation theory for χ⁽²⁾, the Raman tensors, the Born charges and the vibrations at Γ, in a clamped cell at 0 K and at low optical frequency", "program": "The DFT code, with our own scripts for combining those by Veithen, Gonze and Ghosez's formula", "known_error": "In our tests on ten bulk crystals with gaps over 1.5 eV in r²SCAN, a main entry was typically 16% from the measured one and 0.6 to 1.3 times it, but three or four times off against films of AlN and GaN, and other entries were rougher."}, "notes": ["r is in Voigt's notation, with x, y and z along a, b and c. Symmetry gives the entries that aren't listed, and all change sign in the inverted crystal.", "Each largest value is over all polarisations of the light and directions of the field. The field's sense, which isn't given, is the one that makes r positive, and its parts' signs follow that.", "A field E changes the refractive index n by −n³rE/2.", "The values leave out spin–orbit coupling.", "The remaining notes are on the crystal's structure and ground state.", "The gap in r²SCAN is typically 20 to 30% too narrow, by our tests."], "structure": {"cell": {"a": 5.247, "b": 5.03, "c": 5.059}, "sites": [["Hf", "4a", 0.0325, 0.233, 0], ["O", "4a", 0.133, 0.43, 0.3604], ["O", "4a", 0.2321, 0.9612, 0.7499]], "relaxed_in": "r²SCAN", "starting_structure": "a calculated one from the Materials Project"}, "values": {"largest_r_pm_per_V": 6.53, "largest_n3r_pm_per_V": 64.8, "largest_n3r_over_the_permittivity_along_the_field_pm_per_V": 2.94, "of_the_largest_r": {"light_polarised": "along a", "field": "along c", "electrons_part_pm_per_V": 0.8, "ions_part_pm_per_V": 5.72, "clamped_permittivity_along_the_field": 22.0, "vibrations_that_give_most": [{"frequency_cm-1": 160, "part_pm_per_V": 2.15, "kinetic_energy": "61% on O and 39% on Hf"}, {"frequency_cm-1": 122, "part_pm_per_V": 1.41, "kinetic_energy": "73% on Hf and 27% on O"}, {"frequency_cm-1": 333, "part_pm_per_V": 1.31, "kinetic_energy": "87% on O and 13% on Hf"}]}, "r_pm_per_V": {"r13": 6.53, "r33": -6.26, "r23": 2.27, "r51": 1.84, "r42": 1.16}, "electrons_parts_pm_per_V": {"r13": 0.8, "r33": -1.26, "r23": 0.43, "r51": 0.8, "r42": 0.45}, "ions_parts_pm_per_V": {"r13": 5.72, "r33": -4.99, "r23": 1.84, "r51": 1.05, "r42": 0.71}, "refractive_indices_for_light_polarised": {"along a": 2.149, "along b": 2.201, "along c": 2.154}}, "measured": ["Measured on HfO2 (phase not stated): refractive index 2.08 (at 600 nm, 298 K).", "Measured on HfO2 (phase not stated): refractive index 1.95 (infrared).", "Measured on HfO2 (phase not stated): refractive index 2.122 (at 589 nm).", "Measured on HfO2 (phase not stated): refractive index 2.08 (at 480 nm)."], "ground_state": {"method": "r²SCAN", "program": "dft", "energy_above_hull_meV_per_atom": 20, "magnetic_order": "none"}, "notes_on_the_results": {"notes": ["The electrons' response keeps r²SCAN's own gap, which is about 5.0 eV on its k-mesh, though a mesh can miss the band edges. The cell is clamped, as above its acoustic resonances, so the part that a piezoelectric strain adds is left out.", "The product n³r is largest for about the same light and field as r.", "The ratio of n³r to the clamped permittivity along the field is largest for about the same light and field as r.", "The remaining notes are on the crystal's structure and ground state.", "The crystal lies 20 meV per atom above another structure of this formula, a measured one (COD 1528988) in space group P2_1/c."]}, "run_times": {"this_property": ["r²SCAN DFPT Raman tensors and χ⁽²⁾ with their ground state (12 atoms, 3×3×3 k-mesh, 6×6×6 k-mesh for the field's response in a reduced basis): 20 min on 16 vCPUs (Intel Xeon).", "r²SCAN DFPT Γ-point phonons, permittivity and Born charges with their ground state (12 atoms, 96 k-points): 3.4 min on 16 vCPUs (AMD EPYC).", "Together these used 6.3 vCPU-hours."]}}